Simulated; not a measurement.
{"formula": "V2RhAl2", "space_group": "I4/mmm", "property": "relaxed structure and formation energy", "method": {"name": "r²SCAN", "program": "dft", "known_error": "On alloys and other crystals with few anions or none in our tests, it missed measured formation enthalpies by 0.05 eV per atom and volumes by 1.5% on average. Its competing phases and elements may have used any of our builds. Put on one zero, their energies agreed within 0.13 meV per atom in nine of ten, but about one magnetic run in fifty ended in another state."}, "notes": ["A learned potential took the relaxation's first steps, and DFT finished it. No distortion of lower symmetry was looked for, except any that an order of spins or orbitals brings, so the crystal may be unstable against one.", "In our tests the cohesive energies of 22 transition metals missed by 0.4 eV per atom on average, and a compound carries its elements' errors in proportion.", "The states at the Fermi level are averaged over about 0.1 eV.", "The formation energy is relative to bcc V, fcc Rh and fcc Al.", "Our list of phases has no other structure of this formula, so none was compared."], "values": {"formation_energy_eV_per_atom": -0.594, "energy_above_hull_meV_per_atom": 54, "cohesive_energy_eV_per_atom": 4.99, "band_gap_eV": 0.0, "states_at_fermi_level_per_eV_per_atom": 0.51, "unenhanced_sommerfeld_coefficient_mJ_per_K2_per_mol_of_atoms": 1.2, "density_g_per_cm3": 6.27, "volume_Å3_per_atom": 13.7, "magnetic_order": "none", "dimensions_of_bonding": 3, "is_polar": false, "nearest_neighbours_Å": {"V–V": 2.42, "Rh–Al": 2.61}, "neighbours": {"V": "8 V (4 at 2.42 and 4 at 3.07 Å), 5 Al at 2.73 Å and 1 Rh at 3.10 Å", "Rh": "8 Al at 2.61 Å, 4 Rh at 3.07 Å and 2 V at 3.10 Å", "Al": "4 Rh at 2.61 Å, 5 V at 2.73 Å and 5 Al (1 at 2.90 and 4 at 3.07 Å)"}, "lowest_mixture_of_other_formulas": [{"formula": "RhAl", "space_group": "Pm-3m", "share_of_atoms": 0.4, "formation_energy_eV_per_atom": -1.167, "structure_is_from": "the Materials Project"}, {"formula": "V3Al", "space_group": "Fm-3m", "share_of_atoms": 0.4, "formation_energy_eV_per_atom": -0.278, "structure_is_from": "our own calculations"}, {"formula": "VAl", "space_group": "P2_1/m", "share_of_atoms": 0.2, "formation_energy_eV_per_atom": -0.351, "structure_is_from": "OQMD"}], "energy_above_that_mixture_meV_per_atom": 54}, "structure": {"cell": {"a": 3.067, "c": 14.563}, "sites": [["V", "4e", 0, 0, 0.2131], ["Rh", "2a", 0, 0, 0], ["Al", "4e", 0, 0, 0.4003]], "relaxed_in": "r²SCAN", "before_relaxation": {"source": "a guess, made by putting other elements into another crystal's structure, and relaxing or resizing it with learned potentials", "space_group": "I4/mmm", "cell": {"a": 3.069, "c": 14.45}, "sites": [["V", "4e", 0, 0, 0.2129], ["Rh", "2a", 0, 0, 0], ["Al", "4e", 0, 0, 0.4013]]}}, "notes_on_the_results": {"notes": ["The hull is built from a list of measured and predicted phases of these elements, in the same method. Most of those were relaxed by a learned potential and then loosely by DFT, which in a few left the potential's cell as it was. Where a further search of such a phase's structure and magnetic order ended lower and lowers the hull, that result counts.", "The relaxed crystal is itself among the listed phases, one built by analogy with a form of V₂NiAl₂.", "No lower state came from starting with parallel or opposed spins."]}, "run_times": {"relaxation_and_ground_state": ["The learned potential PET-OMat, first guess at the structure, which DFT may not use (5 atoms): 11 s on 4 vCPUs (AMD EPYC).", "r²SCAN single point, 11 runs: from 6 s (5 atoms, 128 k-points, spin-polarised) to 32 s (10 atoms, 256 k-points, spin-polarised, light settings) on 4 vCPUs (AMD EPYC), summing to 2.3 min.", "r²SCAN single point (10 atoms, 288 k-points, spin-polarised, light settings): 10 s on 16 vCPUs (AMD EPYC).", "r²SCAN relaxation (5 atoms, 576 k-points, 6 steps): 12 s on 4 vCPUs (AMD EPYC).", "r²SCAN single point with band energies (5 atoms, 675 k-points, bands at 283 k-points): 10 s on 4 vCPUs (AMD EPYC).", "Together these used 14 vCPU-minutes."]}}